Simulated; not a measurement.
{"material": "amorphous Bi₃₅Al₁₉Te₄₆ oxide", "family": "optical oxide films and glasses", "design": {"base": "Te", "second": "Al", "second_percent": 19, "third": "Bi", "third_percent": 35, "fourth": null, "fourth_percent": 0}, "nominal_atomic_percent": {"Al": 6.96, "Bi": 12.82, "O": 63.37, "Te": 16.85}, "method": "One cell of this glass, which learned potentials quenched from the melt and DFT then relaxed. One cell's values scatter about the glass's. Springs kept the hot anions from pairing. So fast a quench leaves more disorder than a real glass has, and the composition may really crystallise or unmix. VASP then calculated the cells in r²SCAN+rVV10 at one k-point, without spin. A cell counts as relaxed if no force is over 0.15 eV/Å. A learned potential proposes how the ions follow a strain or a field, and directions in which it slides are pinned. That can leave one cell's modulus a fifth too high. The moduli are Voigt's averages, an upper bound. Neighbours are counted within 1.32 times the cation's usual distance to its three nearest anions, and their means are over the cations. The mean bond length averages each kind of bond's median. The formation energy is from the elements' crystals and molecules, whose runs had their own cutoff and k-meshes, with no correction. The electrons' responses are plain r²SCAN's. ε∞ and the Born charges are from our DFT code, by perturbation theory on a 3×3×3 mesh, and the ions' part of κ from its r²SCAN+rVV10 forces at one k-point. For the charges and the ions' part, our DFT code first relaxed each cell's atoms and volume again, in r²SCAN+rVV10. ε∞, the other values and any relaxed structure shown are of the cells as VASP had relaxed them. The spectrum is VASP's, of independent electrons on a 2×2×2 mesh, with the empty bands raised by HSE06's shift. Tauc's line is fitted where α is 30,000 to 200,000 per cm, and no gap is given where it ends well below the cells' lowest transitions. The index is at 633 nm, from our DFT code's ε∞, with that spectrum's dispersion.", "check_against_measurements": {"summary": "Against measurements on dense films and bulk glasses of oxides and oxynitrides, this method's mean error, and its root-mean-square error in a change, were: density 1% low and 5% (45 cases); Young's modulus 18% low and 21% (29 cases); index 1% high and 3% (34 cases); dielectric constant κ 3% low and 37% (76 cases); Tauc gap 13% low and 23% (31 cases, and 1 with no value). Over amorphous materials of all sorts, they were 1% high and 2% for 50 bond lengths, and 1% high and 13% for 53 coordination numbers. No formation energy or thermal conductivity was compared. Those cases had ε∞, the Born charges and the forces from VASP, so the index and κ with our DFT code's haven't been compared with measurements.", "properties": {"density": {"bar": "met", "least_change_taken_as_resolved": "12%"}, "Young's modulus": {"bar": "missed, with an error in a change of 21% (23% among films), against a bar of 11% and 64% for predicting no change", "least_change_taken_as_resolved": "26%"}, "refractive index": {"bar": "missed, with an error in a change of 4.1% among films, against a bar of 3.5% and 19% for predicting no change", "least_change_taken_as_resolved": "7%"}, "dielectric constant κ": {"bar": "missed, with an error in a change of 37% (45% among films), against a bar of 15% and 90% for predicting no change", "least_change_taken_as_resolved": "57%"}, "Tauc gap": {"bar": "missed, with an error in a change of 23%, against a bar of 9% and 39% for predicting no change", "least_change_taken_as_resolved": "26%"}, "mean bond length": {"bar": "missed, with an error in a change of 2.7% among films, against a bar of 2% and 22% for predicting no change", "least_change_taken_as_resolved": "4%"}, "mean coordination number": {"bar": "missed, with an error in a change of 13% (15% among films), against a bar of 10% and 69% for predicting no change", "least_change_taken_as_resolved": "17%"}}}, "atoms_in_the_cell": {"Al": 7, "Bi": 13, "O": 64, "Te": 17}, "density_g_per_cm3": 6.506, "youngs_modulus_gpa": null, "mean_coordination": 4.757, "mean_bond_length_angstrom": 2.093, "formation_energy_ev_per_atom": -1.55, "static_dielectric_constant": 23.887, "refractive_index": 2.228, "tauc_gap_ev": 3.398, "bulk_modulus_gpa": null, "shear_modulus_gpa": null, "electronic_dielectric_constant": 4.657, "hse06_gap_between_levels_at_gamma_ev": 3.051, "failures": [], "structure_from_the_learned_potential": {"cubic_cell_side_angstrom": 11.573, "positions_angstrom": {"Al": [[8.832, 1.732, 11.013], [7.91, 10.551, 9.628], [6.195, 8.625, 4.646], [5.5, 11.434, 3.925], [5.142, 4.556, 5.424], [11.357, 3.205, 11.097], [9.079, 4.027, 8.863]], "Bi": [[10.985, 3.044, 6.419], [8.429, 10.415, 5.901], [7.628, 9.834, 1.778], [6.895, 3.306, 3.106], [8.412, 7.788, 8.568], [4.817, 7.116, 7.408], [1.18, 6.123, 0.999], [5.415, 0.936, 1.019], [10.8, 8.525, 11.087], [7.964, 5.921, 5.615], [5.023, 8.694, 10.565], [11.437, 0.259, 8.815], [3.131, 9.324, 2.909]], "O": [[6.041, 8.299, 0.852], [8.666, 0.5, 9.783], [3.89, 0.2, 10.836], [5.04, 9.081, 6.018], [0.812, 1.719, 10.784], [0.796, 1.854, 7.877], [6.518, 5.542, 4.088], [0.629, 1.27, 2.072], [6.842, 10.248, 4.22], [6.205, 1.299, 3.179], [10.258, 4.921, 7.908], [10.605, 9.268, 5.564], [6.347, 10.475, 10.521], [4.265, 6.297, 11.22], [1.051, 10.723, 10.228], [7.434, 7.991, 5.787], [8.286, 3.195, 7.551], [9.166, 8.417, 1.193], [1.355, 3.965, 6.376], [3.832, 10.754, 4.305], [1.087, 10.342, 3.607], [6.715, 3.378, 5.402], [7.265, 7.929, 3.141], [6.15, 5.594, 6.731], [2.154, 8.023, 4.468], [7.816, 10.023, 7.916], [7.327, 2.721, 11.079], [5.428, 0.251, 5.82], [0.025, 1.678, 4.736], [7.822, 5.031, 9.572], [4.742, 3.705, 3.774], [4.772, 10.247, 8.401], [8.638, 9.042, 10.21], [0.491, 4.098, 0.935], [0.544, 4.438, 9.935], [8.44, 0.514, 0.959], [3.339, 5.802, 8.561], [2.103, 3.229, 3.587], [2.633, 1.519, 5.826], [0.903, 10.7, 7.199], [9.863, 10.386, 2.987], [4.888, 8.063, 3.519], [10.257, 4.39, 4.766], [10.126, 2.277, 0.637], [0.594, 8.683, 1.532], [6.203, 7.6, 9.199], [10.589, 6.487, 0.683], [10.952, 11.252, 0.62], [5.158, 10.754, 2.174], [3.61, 1.692, 1.952], [3.97, 5.987, 5.464], [0.25, 5.754, 3.06], [3.008, 5.871, 2.909], [3.667, 0.895, 8.029], [9.424, 4.568, 2.19], [4.34, 3.462, 6.554], [9.868, 2.968, 9.996], [5.148, 3.931, 9.861], [10.612, 8.954, 8.282], [1.002, 7.058, 10.438], [8.189, 1.046, 5.952], [10.098, 6.744, 9.743], [7.662, 6.096, 1.299], [5.522, 3.556, 1.362]], "Te": [[6.681, 4.487, 10.998], [0.125, 5.99, 8.952], [2.237, 6.114, 4.602], [10.14, 0.86, 1.998], [11.048, 3.984, 3.03], [3.578, 3.611, 2.228], [3.985, 10.725, 6.435], [5.927, 6.855, 2.229], [1.73, 1.335, 4.042], [9.317, 6.627, 2.113], [11.303, 9.099, 3.237], [6.915, 2.12, 6.835], [2.667, 2.801, 7.314], [1.268, 0.209, 0.298], [3.488, 4.939, 10.199], [4.979, 0.363, 9.319], [0.311, 8.954, 6.904]]}}, "structure_relaxed_by_dft": {"cubic_cell_side_angstrom": 11.59, "positions_angstrom": {"Al": [[8.843, 1.729, 11.044], [7.909, 10.57, 9.662], [6.207, 8.638, 4.643], [5.519, 11.449, 3.921], [5.153, 4.559, 5.411], [11.368, 3.214, 11.148], [9.113, 4.015, 8.876]], "Bi": [[11.038, 3.087, 6.436], [8.445, 10.412, 5.907], [7.562, 9.834, 1.765], [6.908, 3.321, 3.073], [8.414, 7.826, 8.575], [4.807, 7.11, 7.407], [1.175, 6.137, 0.998], [5.431, 0.952, 0.996], [10.788, 8.549, 11.12], [7.991, 5.917, 5.614], [5.026, 8.687, 10.576], [11.433, 0.311, 8.83], [3.103, 9.318, 2.928]], "O": [[6.049, 8.277, 0.857], [8.681, 0.499, 9.807], [3.904, 0.27, 10.829], [5.052, 9.088, 6.019], [0.826, 1.738, 10.84], [0.847, 1.893, 7.909], [6.54, 5.56, 4.065], [0.591, 1.246, 2.093], [6.859, 10.26, 4.212], [6.192, 1.312, 3.181], [10.309, 4.917, 7.949], [10.62, 9.264, 5.605], [6.345, 10.474, 10.563], [4.217, 6.239, 11.191], [1.014, 10.765, 10.248], [7.46, 8.009, 5.779], [8.33, 3.193, 7.541], [9.172, 8.42, 1.241], [1.425, 3.962, 6.361], [3.85, 10.762, 4.305], [1.097, 10.32, 3.64], [6.759, 3.407, 5.398], [7.251, 7.945, 3.139], [6.158, 5.599, 6.719], [2.174, 8.029, 4.509], [7.806, 10.034, 7.944], [7.349, 2.739, 11.08], [5.44, 0.225, 5.832], [0.05, 1.701, 4.752], [7.857, 5.02, 9.579], [4.762, 3.734, 3.748], [4.718, 10.222, 8.452], [8.633, 9.062, 10.251], [0.469, 4.094, 0.987], [0.524, 4.524, 10.042], [8.438, 0.522, 0.953], [3.355, 5.77, 8.55], [2.125, 3.211, 3.575], [2.641, 1.511, 5.825], [0.865, 10.756, 7.215], [9.924, 10.438, 2.99], [4.894, 8.056, 3.536], [10.323, 4.453, 4.797], [10.136, 2.271, 0.65], [0.611, 8.703, 1.553], [6.213, 7.581, 9.202], [10.59, 6.498, 0.697], [10.948, 11.275, 0.616], [5.202, 10.756, 2.167], [3.6, 1.686, 1.935], [3.975, 5.984, 5.454], [0.247, 5.78, 3.053], [2.984, 5.898, 2.903], [3.689, 0.888, 8.011], [9.45, 4.57, 2.218], [4.359, 3.434, 6.515], [9.905, 2.957, 10.014], [5.212, 3.943, 9.81], [10.618, 9.011, 8.321], [0.967, 7.135, 10.447], [8.181, 1.044, 5.953], [10.093, 6.77, 9.763], [7.661, 6.085, 1.348], [5.503, 3.502, 1.33]], "Te": [[6.699, 4.492, 10.978], [0.113, 6.037, 9.004], [2.246, 6.128, 4.603], [10.129, 0.852, 2.008], [11.076, 4.011, 3.047], [3.588, 3.589, 2.217], [3.993, 10.724, 6.411], [5.924, 6.847, 2.257], [1.735, 1.338, 4.049], [9.319, 6.632, 2.127], [11.308, 9.116, 3.235], [6.946, 2.147, 6.827], [2.708, 2.791, 7.306], [1.235, 0.209, 0.306], [3.508, 4.861, 10.158], [4.979, 0.339, 9.3], [0.305, 9.003, 6.953]]}}, "notes_on_the_results": {"why_null": "Values of youngs_modulus_gpa, bulk_modulus_gpa and shear_modulus_gpa that aren't known to be sound are left out."}, "run_times": ["melt and quench on the learned potential PET-MAD-S 1.6, 6 runs (101 atoms): 7,364 to 9,084 s each on 4 vCPUs (AMD EPYC).", "r²SCAN response to a field in our DFT code, 8 runs (101 atoms): 31 to 40 s each on one H100.", "r²SCAN+rVV10 relaxation in our DFT code, 4 runs (101 atoms): 95 to 200 s each on 8 vCPUs (AMD EPYC, Intel Xeon).", "r²SCAN+rVV10 force constants in our DFT code, along moves proposed by the learned potential PET-MAD-S 1.6, 4 runs (101 atoms): 185 to 434 s each on 8 vCPUs (AMD EPYC, Intel Xeon)."]}